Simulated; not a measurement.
{"formula": "Co2FeSi", "space_group": "Fm-3m", "property": "dilute substitutional solute", "of": {"solute": "B", "on_the_site_of": "Si"}, "method": {"name": "r²SCAN supercell, relaxed in a fixed cell and corrected for its strain", "program": "dft", "known_error": "In pure non-magnetic metals, plain r²SCAN missed 22 measured heats of solution by 0.13 eV on average and up to 0.5, 32 changes of volume by 0.6 Å³ and up to 3.8, with transition metals' the worst, and 18 bindings with a vacancy by 0.07 eV and up to 0.2, and all three heats at saturation were 0.3 to 0.7 eV too high; no compound was checked; no magnet was checked in this functional."}, "notes": ["One atom of B took the place of one of Si in a ferromagnetic supercell of 64 atoms that repeats every 9.7 Å, and the atoms were relaxed in the fixed cell.", "The remaining notes are on the crystal's structure and ground state.", "r²SCAN can give a metal moments that are too large, or that the real one lacks, and can choose the wrong order."], "structure": {"cell": {"a": 5.6}, "sites": [["Co", "8c", 0.25, 0.25, 0.25], ["Fe", "4a", 0, 0, 0], ["Si", "4b", 0.5, 0.5, 0.5]], "relaxed_in": "r²SCAN", "starting_structure": "a calculated one from the Materials Project"}, "values": {"replaces": "Si", "heat_of_solution_from_its_element_eV": 0.69, "chemical_potential_of_the_replaced_atom_for_that_heat_from_its_element_eV": -1.23, "heat_of_solution_at_saturation_eV": 1.26, "change_of_volume_Å3_per_solute_atom": -6.0}, "ground_state": {"method": "r²SCAN", "program": "dft", "energy_above_hull_meV_per_atom": 0, "magnetic_order": "ferromagnetic"}, "notes_on_the_results": {"notes": ["Its heat of solution on Si is 0.69 eV, counted from α-rhombohedral B (space group R-3m). That is for the growth of the host that favours the solute most, with a chemical potential, counted from the element at 0 K, of −1.23 eV for Si, in equilibrium with elemental Co and solid Fe₃Co₄ from Alexandria. At saturation the heat on Si is 1.26 eV, with chemical potentials, counted from the elements at 0 K, of −0.34 eV for B and −0.99 eV for Si, in equilibrium with solid CoB from the Materials Project and solid FeCo from the Materials Project. The higher the heat at saturation, the less dissolves there. The other elements' sites weren't calculated, and may be cheaper.", "Relaxing moves the nearest atoms: 8 Co by 0.05 Å inwards; 6 Fe by 0.02 Å inwards. The B stays on the site, and as nearest neighbours has 8 Co at 2.38 Å and 6 Fe at 2.78 Å. By the cell's stress and the host's bulk modulus, each atom of B would shrink the crystal by 6.0 Å³, or 55% of a mean atom's volume. For the fixed cell's strain, 0.02 eV has been taken off its energy there. The B has next to no moment. It changes the crystal's net moment by −0.69 μB.", "No site between the atoms was calculated, and B usually prefers one in a metal. The cell was relaxed again after the B had been pushed 0.3 Å off its place, so that no symmetry could hold it. That gained no more than 0.02 eV. A lower form may still have been missed. Zero-point motion and the entropy of vibrations are left out."]}, "run_times": {"this_property": ["Choice of a supercell: 3 s on 16 vCPUs (AMD EPYC).", "r²SCAN single point, 3 runs (4 atoms, 3,456 k-points, spin-polarised): 11 to 13 s each on 4 vCPUs (AMD EPYC), summing to 36 s.", "r²SCAN single point (64 atoms, 6×6×6 k-mesh, spin-polarised): 1.7 min on 16 vCPUs (AMD EPYC).", "r²SCAN relaxation in a fixed cell, 3 runs (64 atoms, 3×3×3 k-mesh, spin-polarised): from 28 s (5 steps) to 4.0 min (6 steps) on 16 vCPUs, summing to 5.0 min.", "Together these used 1.8 vCPU-hours.", "Its runs, timed or not, include those on the perfect crystal, but not any shared ones behind its elements' energies and its competing phases."]}}